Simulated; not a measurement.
{"formula": "SrMgIrGe2", "space_group": "I-4m2", "property": "orbital make-up of the electronic states", "method": {"name": "r²SCAN, with Löwdin's projections of the states", "program": "our DFT code", "known_error": "In our tests on 61 crystals, our DFT code and VASP agreed within 0.05 eV on a centre and 1 point on a share nine times in ten, but another choice of orbitals often changes a share by 10 to 60% of itself, and typically moves a centre by 0.1 eV, or by 0.3 for an early metal's d and 0.7 for a metal's p."}, "notes": ["Our DFT code projects the states on free atoms' orbitals, made orthogonal by Löwdin's method, and our own script averages over energy, so counts and shares are approximate.", "A shell's centre is the mean energy of the middle 80% of its filled states, over all its element's atoms, and its marks are the means around their 10% and 90% points. Its count includes its share of the bonds, so a formally empty shell has one too.", "Energies are from the Fermi level, and states are counted down to −12 eV, or −17 for Ge 4s and Ge 4p. A shell may have gaps between its marks, so its centre is a mean and needn't be a level. Weight in a distant band can pull a mark far out, and the centre too.", "Densities of states are of both spins, and are converged to about 5%, except beside narrow peaks and in dips. Those at the Fermi level are averaged over about 0.1 eV, so beside a steep edge they take in its tail.", "The rest of the states lies in shells that aren't named, such as most elements' outer s, or in no orbital, as between the atoms. Most metals' empty p shells aren't projected on, so their neighbours' counts and shares take in part of that weight.", "The empty d shell of Sr is projected on for the shares, and not for the counts.", "The d shell of Sr is wide enough to take in part of the neighbours' states, so its weight at the Fermi level can be too high.", "These states are calculated without spin–orbit coupling, which would split Ir 5d."], "values": {"filled_shells": {"Ir 5d": {"electrons_per_atom": 8.3, "centre_eV": -2.48, "lower_mark_eV": -4.2, "upper_mark_eV": -0.7}, "Ge 4s": {"electrons_per_atom": 1.6, "centre_eV": -8.85, "lower_mark_eV": -10.2, "upper_mark_eV": -4.0}, "Ge 4p": {"electrons_per_atom": 3.4, "centre_eV": -2.89, "lower_mark_eV": -5.3, "upper_mark_eV": -0.6}}, "states_at_the_fermi_level_per_eV_per_atom": 0.62, "mean_states_per_eV_per_atom_in_ranges_from_the_fermi_level": {"−1.5 to 0 eV": 0.63, "−0.3 to 0 eV": 0.56, "0 to 0.3 eV": 0.55, "0 to 1.5 eV": 0.32}, "shares_at_the_fermi_level_percent": {"Ir 5d": 36, "Ge 4p": 36, "Sr 4d": 18, "Ge 4s": 3, "the rest": 8}, "states_at_the_fermi_level_per_eV_per_atom_of_its_element": {"Sr 4d": 0.55, "Ir 5d": 1.13, "Ge 4s": 0.046, "Ge 4p": 0.55}}, "structure": {"cell": {"a": 4.23, "c": 11.281}, "sites": [["Sr", "2a", 0, 0, 0], ["Mg", "2c", 0, 0.5, 0.25], ["Ir", "2d", 0, 0.5, 0.75], ["Ge", "4e", 0, 0, 0.3804]], "relaxed_in": "r²SCAN", "starting_structure": "a calculated one from the Open Quantum Materials Database"}, "ground_state": {"method": "r²SCAN", "program": "our DFT code", "energy_above_hull_meV_per_atom": 103, "magnetic_order": "none"}, "notes_on_the_results": {"notes": ["Within 1.5 eV of the Fermi level the density of states, per eV and atom and averaged over about 0.1 eV, is highest (0.98) at −1.25 eV. It stays above half of that from −1.48 to +0.23 eV. Within 1.5 eV of the Fermi level it is lowest (0.19) at +1.45 eV."]}, "run_times": {"this_property": ["Our DFT code, r²SCAN single point with density of states, 2 runs (5 atoms, 9×9×9 k-mesh, 17×17×17 k-mesh for the density of states): 34 s each on 4 vCPUs (AMD EPYC).", "Of these, the runs added for the analysis of the shells (methods run: r²SCAN) used 2.3 vCPU-minutes.", "Of these, the runs added for the analysis of the Fermi level (methods run: r²SCAN) used 2.3 vCPU-minutes.", "A calculation may also rest on runs that weren't added for it."]}}